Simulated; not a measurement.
{"formula": "Li7TaO6", "space_group": "R3", "property": "doping limits", "method": {"name": "r²SCAN supercells of the charged native defects, at one k-point, corrected for their size, and set against HSE06's band edges", "program": "VASP 6.6.1, with our DFT code for the band edges and the permittivity, and pydefect 0.10.1 for the correction", "known_error": "Where two crystals' limits differed by 0.75 eV or more, the one with the lower value had reached the higher measured carrier density in 26 of 26 p-type pairs, mostly against three oxides, and 36 of 47 n-type ones, and in wide gaps the limits can be too hopeful by 0.7 eV or more."}, "notes": ["The limits are from vacancies of Li, Ta and O; interstitial Li, Ta and O; the antisites O on Li, O on Ta, Li on O, Ta on O, Ta on Li and Li on Ta. Net charges are in brackets, with any spin. With its electrons paired, each is taken at its usual charges, or, if it has none, at growing charges of both signs, up to one that is too great for it, and beyond 4 only as far as its ions' full charges lead. Unpaired electrons are tried where one of those states has a level for them. A listed state needn't be the defect's stable one anywhere in the gap, and at a high charge may include carriers that the host traps beside it. The supercell has 84 atoms, and its images lie 9.7 Å apart. There, at one mean-value k-point, away from Γ, VASP relaxed 107 defect structures with PBEsol, and then, with r²SCAN, each defect's best at each charge that it held. A relaxation stops, often at its first step in the second functional, once it is predicted to gain under 4 meV more in the first or 8 meV in the second, and that gain is counted. One that runs out of steps may have up to 50 meV left. The size correction (after Kumagai and Oba) uses a static permittivity of 11.4 to 14.2 by axis.", "A limit is the Fermi level at which the first of these native defects costs nothing, and says nothing of whether a dopant dissolves or is shallow.", "The remaining notes are on the crystal's structure and ground state.", "In a wide-gap oxide of Ti, V, Nb, Ta, Mo or W, the gap in r²SCAN is typically 0 to 15% below the measured edge of absorption, by our tests."], "structure": {"cell": {"a": 5.516, "c": 14.574}, "sites": [["Li", "3a", 0, 0, 0], ["Li", "9b", 0.0059, 0.3893, 0.4619], ["Li", "9b", 0.0163, 0.7291, 0.564], ["Ta", "3a", 0, 0, 0.3475], ["O", "9b", 0.0487, 0.6766, 0.0949], ["O", "9b", 0.0555, 0.3539, 0.932]], "relaxed_in": "r²SCAN", "starting_structure": "a calculated one from the Materials Project"}, "values": {"host_band_gap_eV": 6.1, "p_type_limit_above_valence_band_eV": 2.24, "n_type_limit_below_conduction_band_eV": 1.37, "growth_for_these_limits": "the best for each doping"}, "ground_state": {"method": "r²SCAN", "program": "our DFT code", "energy_above_hull_meV_per_atom": 35, "magnetic_order": "none"}, "notes_on_the_results": {"notes": ["Aligned by the mean electrostatic potential, HSE06's valence-band top lies 0.77 eV below r²SCAN's, and its conduction-band bottom 0.32 eV above r²SCAN's, whose gap is 5.01 eV with the supercell's settings. These values leave out spin–orbit coupling, which narrows the ground state's gap by 0.05 eV. HSE06 can make a gap this wide too narrow, and both limits too hopeful. In our tests the limits were up to 0.7 eV too hopeful in main-group oxides and nitrides, and the gaps fell shortest in salts, while those of titanates and a tantalate were about right. The chemical potentials are bounded by the crystal's competing phases, calculated in our DFT code with r²SCAN at 0 K, and by O₂ at 1000 K and 1 bar, with free energies from CODATA and the NIST-JANAF tables. Any lower form of its own formula is ignored. These energies put the crystal 35 meV per atom above its competing phases of other formulas, so it is taken as level with them, which narrows the chemical potentials' range or fixes them.", "p-type limit: 2.24 eV, counted from the valence-band top into the gap. With the Fermi level there, interstitial Li (+) costs nothing. This is with chemical potentials, counted from the elements at 0 K, of −2.42 eV for Li, −10.21 eV for Ta and −1.10 eV for O, in equilibrium with O₂ gas at 1000 K and 1 bar, solid Li₂O from the Materials Project and solid Li₈Ta₂O₉ (structure by analogy). The limit depends on how stable solid Li₈Ta₂O₉ really is, for which only a predicted structure was used.", "In that growth, with the Fermi level at the valence-band top, the formation energies, in the order in which the donors would pin it, are −2.24 eV for interstitial Li (+), −2.84 eV for Ta on Li (4+), −0.13 eV for Li on O (2+, spin 1/2), 0.49 eV for Ta on Li (3+, spin 1/2), 1.67 eV for O on Li (2+, spin 1/2), 2.54 eV for O on Li (+), 7.77 eV for Ta on O (3+), 3.75 eV for Li on O (+), 11.22 eV for Ta on O (2+, spin 1/2), 6.25 eV for O on Ta (+, spin 2) and 15.43 eV for Ta on O (+). For the O vacancy (2+), interstitial Ta (5+), a lower form of Li on O (+), Li on O (3+), a lower form of Ta on O (+), a lower form of Ta on O (3+), Ta on O (5+), Ta on O (7+), Ta on O (4+) and a lower form of Ta on Li (4+) there is only a rough estimate from PBEsol, by which each would pin the Fermi level later. Interstitial Li (+) has 6 O at 2.10 to 2.41 Å and 6 Li at 2.43 to 2.56 Å.", "n-type limit: 1.37 eV, counted from the conduction-band bottom into the gap. With the Fermi level there, the Li vacancy (−) costs nothing. This is with chemical potentials, counted from the elements at 0 K, of −0.38 eV for Li, 0.00 eV for Ta and −5.18 eV for O, in equilibrium with elemental Ta, solid Li₂O from the Materials Project and solid Li₈Ta₂O₉ (structure by analogy).", "In that growth, with the Fermi level at the conduction-band bottom, the formation energies, in the order in which the acceptors would pin it, are −1.37 eV for the Li vacancy (−), −2.41 eV for Li on Ta (4−), −1.64 eV for the Ta vacancy (5−), −0.87 eV for O on Li (3−), 0.55 eV for Li on Ta (3−, spin 1/2), 0.90 eV for the Ta vacancy (4−, spin 1/2), 0.48 eV for interstitial O (2−), 3.96 eV for O on Ta (5−), 2.16 eV for O on Li (2−, spin 1/2), 3.45 eV for Li on O (3−), 5.89 eV for O on Ta (4−, spin 1/2), 4.44 eV for Ta on O (3−), 4.43 eV for Ta on O (2−, spin 1/2), 2.48 eV for Li on O (−), 9.85 eV for O on Ta (3−, spin 1), 3.66 eV for interstitial O (−, spin 1/2), 4.65 eV for O on Li (−), 4.74 eV for Ta on O (−), 12.82 eV for O on Ta (2−, spin 1/2) and 16.69 eV for O on Ta (−, spin 1). Where a defect costs more at a greater charge, by these energies it never takes that charge with the Fermi level in the gap. For a lower form of O on Li (3−), a lower form of O on Ta (3−, spin 1) and O on Ta (7−) there is only a rough estimate from PBEsol, by which each would pin the Fermi level later. Around the Li vacancy (−), one Li atom nearby moves 1.8 Å, to lie between two empty sites, and then has 3 O at 1.89 to 2.01 Å.", "O on Li (3+), O on Ta (3+) and O on Ta (2+) are left out, since each doesn't hold that charge here, and takes electrons from the valence band or from distant atoms. Li on O (2−) is left out, since it doesn't hold that charge here, and gives electrons to the conduction band or to distant atoms. Whether a defect holds a charge was tested only in PBEsol or r²SCAN, so a state that is left out might be held with the Fermi level between r²SCAN's band edge and HSE06's. A hole or an electron in a wide orbital that is made of a band's own states is taken to move with that band's edge from r²SCAN to HSE06. The formation energies above include that change, which is 0.65 eV for Li on O (3−)."]}, "run_times": {"this_property": ["Our DFT code, HSE06 single point with band energies (14 atoms, 50 k-points, bands at 4 k-points): 29 s on 16 vCPUs (AMD EPYC).", "Our DFT code, r²SCAN single point with band energies (14 atoms, 196 k-points, bands at 4 k-points): 10 s on 4 vCPUs (AMD EPYC).", "Our DFT code, r²SCAN DFPT Γ-point phonons, permittivity and Born charges with their ground state (14 atoms, 4×4×4 k-mesh, further k-points of its own for the field's response): 13 s on 16 vCPUs (AMD EPYC).", "pydefect, finite-size charge corrections, 142 runs: 2 to 4 s each on 4 vCPUs, summing to 5.2 min.", "Its runs, timed or not, include those on the perfect crystal, and any on an element, but not those behind its hull of competing phases."]}}